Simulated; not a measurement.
{"formula": "Hf2RuPdBi2", "space_group": "I-42d", "property": "point defect", "of": {"defect": "Ru vacancy"}, "method": {"name": "HSE06 supercell at one k-point, with the atoms held where r²SCAN left them after a search in PBEsol, and corrected for its size", "program": "VASP 6.6.1, with our DFT code for the band gap and the permittivities, and pydefect 0.10.1 for the correction"}, "notes": ["Charges from +2 to −2 were calculated, in a supercell of 60 atoms whose images lie 12.0 Å apart. There, at one mean-value k-point, away from Γ, VASP relaxed nine defect structures with PBEsol, and then, with r²SCAN, the best at each charge that the defect held. A relaxation stops, often at its first step in the second functional, once it is predicted to gain under 4 meV more in the first or 8 meV in the second, and that gain is counted. One that runs out of steps may have up to 50 meV left. The size correction (after Kumagai and Oba) uses a static permittivity of 25 to 26 by axis, from our DFT code's perturbation theory with r²SCAN. That functional gives this crystal a direct gap of only 0.34 eV, so the permittivity is a rough one, from a coarse k-mesh that avoids the points of high symmetry.", "This method can miss carriers that trap themselves on low-spin Co in its oxides, so it may miss one on Pd and Ru here, and a shallow level may in truth be deep.", "A shallow level's depth isn't the hybrid's own, since the model takes its mass and permittivity from the study in r²SCAN.", "The remaining notes are on the crystal's structure and ground state.", "Without spin–orbit coupling, the gap in r²SCAN of a compound of Pb, Bi or Po can be far wider than the real one, as it is in PbTe and Bi₂Te₃."], "caution": "Some of these results are doubtful; see the notes after them.", "values": {"host_band_gap_eV": 0.55, "stable_charges": [2, 1, 0], "transition_levels": [{"charges": "+2/+1", "above_valence_band_eV": 0.54, "below_conduction_band_eV": 0.01, "kind": "shallow donor"}, {"charges": "+1/0", "above_valence_band_eV": 0.55, "below_conduction_band_eV": 0.0, "kind": "shallow donor"}]}, "structure": {"cell": {"a": 6.424, "c": 12.797}, "sites": [["Hf", "8d", 0.2403, 0.25, 0.125], ["Ru", "4a", 0, 0, 0], ["Pd", "4b", 0, 0, 0.5], ["Bi", "8d", 0.7517, 0.25, 0.125]], "relaxed_in": "r²SCAN", "starting_structure": "a calculated one from the Open Quantum Materials Database"}, "ground_state": {"method": "r²SCAN", "program": "our DFT code", "energy_above_hull_meV_per_atom": 31, "magnetic_order": "none"}, "notes_on_the_results": {"notes": ["VASP then ran HSE06 on two of the defect's structures and on the perfect cell, with the atoms held. Those are the states that were stable in r²SCAN or might become so, and the hybrid hasn't tested any other charge. The valence-band top is the perfect cell's highest level, moved by r²SCAN's step from its k-point to the true top, and the gap of 0.6 eV is HSE06's by our DFT code. These values leave out spin–orbit coupling, which widens the ground state's gap by 0.03 eV.", "As the Fermi level rises through the gap, the defect's charge goes from +2 to +1, then 0. (+2/+1) is shallow: no deeper state of its electron was found, and a hydrogen-like model with a calculated band mass of 0.17 free-electron masses binds it by roughly 0.015 eV. (+1/0) is shallow: no deeper state of its electron was found, and a hydrogen-like model with a calculated band mass of 0.17 free-electron masses binds it by under 0.01 eV. No negative state was found to be stable in the gap.", "Counting from the valence-band top, the study from r²SCAN's energies, in the same gap, has (+2/+1) shallow, about 0.015 eV from the conduction-band bottom by a hydrogen-like model; (+1/0) shallow, under 0.01 eV from the conduction-band bottom by a hydrogen-like model.", "At a charge of +2, its 4 nearest Hf (at first 2.74 Å away) move about 0.05 Å outwards, and its 4 nearest Bi (at first 2.77 Å away) move about 0.15 Å inwards.", "In HSE06 some of the charge is in a band at a charge of +1, so that state is left out.", "These further numbers aren't settled. A state at a charge of +1 isn't counted, since some of the charge is in a band. If it is counted, then by HSE06's own states, at +2 and +1, (+2/+1) lies 0.16 eV inside the conduction band. The energy of so spread an electron depends on the cell. At its one k-point, the perfect crystal's lowest empty level lies 0.52 eV above the conduction-band bottom, and the electron gains up to 0.10 eV by exchange with itself."], "on_the_method": {"known_error": "This sort of defect wasn't checked systematically, but donors' levels deeper than 0.1 eV were 0.3 eV from measured ones on average, and anion vacancies' 0.5 eV."}}, "run_times": {"this_property": ["Our DFT code, r²SCAN single point (12 atoms, 32 k-points): 10 s on 4 vCPUs (AMD EPYC).", "Our DFT code, HSE06 single point with band energies (12 atoms, 75 k-points, bands at 2 k-points): 2.3 min on 16 vCPUs (AMD EPYC).", "Our DFT code, r²SCAN single point with band energies (12 atoms, 75 k-points, bands at 4 k-points): 17 s on 4 vCPUs (AMD EPYC).", "Our DFT code, r²SCAN DFPT permittivity and Born charges with their ground state (12 atoms, 32 k-points): 19 min on 4 vCPUs (AMD EPYC).", "Our DFT code, r²SCAN DFPT Γ-point phonons with their ground state (12 atoms, 32 k-points): 15 min on 16 vCPUs (AMD EPYC).", "pydefect, finite-size charge corrections, 10 runs: 2 s each on 4 vCPUs, summing to 20 s.", "Its runs, timed or not, include those on the perfect crystal, and the semilocal search for the defect's structures."]}}